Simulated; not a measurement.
{"formula": "Ag2Nb3AsS6", "space_group": "Amm2", "property": "Bader charges", "method": {"name": "r²SCAN, with Bader's analysis of the density", "program": "our DFT code", "known_error": "In our tests on over 100 crystals, our DFT code's and VASP's mean charges of an element differed by 0.01 e in the median, and by about 0.3 e at most, in perchlorates, where our DFT code's match a calculation with all the electrons."}, "notes": ["A Bader charge is not an oxidation state: in a salt it's usually smaller, and in an alloy it also counts how the atoms share the space.", "Our own script averages the atoms' charges, and gives any maximum of the density on a bond between two like atoms of a non-metal or metalloid to those atoms.", "Electrons between the atoms, as in an electride, count as an atom's unless the density has a maximum there."], "structure": {"cell": {"a": 8.105, "b": 9.904, "c": 5.756}, "sites": [["Ag", "4d", 0, 0.1733, 0], ["Nb", "2b", 0.5, 0, 0.0492], ["Nb", "4e", 0.5, 0.1669, 0.5564], ["As", "2a", 0, 0, 0.366], ["S", "4c", 0.3104, 0, 0.382], ["S", "8f", 0.3054, 0.1675, 0.8897]], "relaxed_in": "r²SCAN", "starting_structure": "a calculated one, made by putting other elements into a structure from the Materials Project or the Crystallography Open Database and relaxing it with the learned potential PET-OMat"}, "values": {"mean_charges_e": {"Ag": 0.34, "Nb": 1.59, "As": 0.06, "S": -0.92}, "mean_basin_volumes_Å3": {"Ag": 21.8, "Nb": 12.8, "As": 25.2, "S": 20.6}}, "ground_state": {"method": "r²SCAN", "program": "our DFT code", "energy_above_hull_meV_per_atom": 62, "magnetic_order": "none"}, "run_times": {"this_property": ["Our DFT code, r²SCAN single point with Bader charges (12 atoms, 420 k-points): 16 s on 16 vCPUs (AMD EPYC)."]}}